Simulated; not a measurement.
{"material": "amorphous SiO₂/largely crystalline HfO₂ with an oxide layer of 50% Dy and 50% W", "family": "dipole layers between amorphous silica and largely crystalline hafnia", "design": {"dopant": "Dy", "codopant": "W", "share": 50}, "added_cations_1e14_per_cm2": {"Dy": 3.63, "W": 3.63}, "method": "Learned potentials made this structure. NEP89 quenched the two films, and PET-MAD relaxed them, and then, with every mass set to 25 u, melted the middle of the stack at 5000 K, held it at 3200 K for 4.5 ps, cooled it to 1400 K in 9 ps and then to 100 K, and relaxed it. r²SCAN in our DFT code at 500 eV (PAW, Γ point, dipole correction) then relaxed it for up to 12 steps, towards 0.12 eV/Å. Atoms tagged 0 stayed where the potentials put them, and those tagged 2 moved as one body. The undoped stacks' and crystalline oxides' values were calculated beforehand in our DFT code, with the same PAW files. A threshold shift is the vacuum step of a blank, which is the same stack with a layer of HfO₂, less this stack's. The learned potential is poor for open 4f shells, so it melted Y in place of Dy, and only the DFT relaxation tells the two apart. There Dy is trivalent, with its 4f electrons held in the core, so their levels are left out of the gap.", "check_against_measurements": "This method missed its check: for six elements, differences between mean shifts were 0.32 V off, where 0.25 was allowed and predicting no change gives 0.44. That supports a large change's direction, and not its size. The other quantities are unchecked. Measured with Dy alone, in other stacks: about −0.25 V from a 1 nm cap, of which an unknown share reached the interface (Van Elshocht et al., Journal of Vacuum Science and Technology B 27, 209, 2009). No measured shift was compared for W.", "limits": "There is no silicon channel, gate metal or fixed charge, and the layer was put at the interface by hand. The potentials have no explicit long-range electrostatics. PET-MAD's energies favour large dipoles more than r²SCAN's do, so it probably exaggerates differences between layers. The slab's free faces can set its gap. The melt's height is fixed by an assumed volume for each oxide, which the added thickness mostly repeats.", "note": "This is one small glass. Its step scatters from glass to glass by 0.6 to 1.2 V, depending on the layer, so only the mean of many is a prediction. A state's shares are as our DFT code divides it among the atoms, and another division would give other shares.", "caution": "Some of these results are doubtful; see the notes after them.", "zero_of_the_shifts": "The blank only adds HfO₂ to HfO₂, which should shift nothing, yet its vacuum step lies 0.26 ± 0.05 V from that of the stack with no layer, for an unknown cause. So the zero of these shifts is unsure by about that much, and those from the blank were mostly more negative than the measured ones.", "threshold_shift_of_all_cells_V": {"mean": -0.297, "standard_error": 0.073, "cells": 128, "mean_from_the_stack_with_no_layer": -0.032}, "r2SCAN": {"vacuum_step_hafnia_less_silica_eV": -0.579, "slab_gap_eV": 2.557, "highest_filled_state_shares": {"O": 0.95, "Si": 0.0, "Hf": 0.04, "Dy": 0.0, "W": 0.0}, "lowest_empty_state_shares": {"O": 0.38, "Si": 0.03, "Hf": 0.0, "Dy": 0.0, "W": 0.59}, "threshold_shift_V": -0.372, "largest_force_left_eV_per_angstrom": 0.102, "dopants": {"Dy": {"effective_coordination_number": 5.17, "oxygen_bond_angstrom": 2.251, "share_of_its_oxygens_on_Si": 0.14, "share_of_its_oxygens_on_Hf": 0.67}, "W": {"effective_coordination_number": 4.42, "oxygen_bond_angstrom": 1.83, "share_of_its_oxygens_on_Si": 0.37, "share_of_its_oxygens_on_Hf": 0.32}}, "Si_O_Si_bridges": 43, "oxygens_on_one_Si": 10, "O_O_bonds": 0}, "structure_from_the_learned_potentials": {"cell_angstrom": [10.5, 10.5, 30.0], "elements": "O O O O Si O O Si O O O Si O O Si O O Si O O O O O O O O O O Si O Si O Si O O Si O Si O O O O Si O Si O O Si O O Si Si Si O O Si O O O O O Si Si O Si Si O Si Si Si O O O O O O O O O O Hf Hf Hf Hf Hf O Hf O O Hf Hf O O O O O O O O Hf O O O Hf Hf O Hf O O Hf Hf O Hf O O Hf O O O O O O Hf O O Hf Hf Hf O O Hf Hf Hf O Hf O O O O O O O O O O O Dy O O W O O Dy Dy W O O O O O O W O O Dy O O O W O", "tags": "01000010101100001000110010110110011101110110101010101000111111100011011021212121222121112212122222112212122111122221211112211211211122221111122111111111111111111111111111", "positions_angstrom": [[1.927, 1.31, 7.718], [5.817, 1.846, 14.592], [3.949, 4.829, 5.947], [0.362, 1.265, 5.597], [1.901, 1.433, 6.085], [4.692, 8.739, 5.463], [0.937, 3.666, 15.028], [2.369, 4.428, 6.077], [1.257, 6.513, 14.447], [0.579, 6.617, 7.521], [5.341, 8.923, 12.223], [3.403, 9.157, 15.521], [9.398, 4.539, 7.298], [5.057, 4.369, 8.148], [8.849, 8.543, 6.143], [2.846, 0.21, 5.571], [9.475, 0.862, 11.534], [0.757, 1.27, 8.834], [10.086, 7.746, 5.421], [2.122, 8.178, 5.942], [9.613, 7.015, 16.8], [8.818, 5.598, 11.312], [7.41, 8.107, 5.51], [7.438, 3.297, 8.523], [5.283, 2.603, 10.085], [5.612, 6.641, 6.756], [4.685, 8.035, 9.785], [0.807, 8.903, 12.133], [5.364, 5.053, 6.717], [1.473, 0.984, 12.029], [5.434, 1.162, 10.812], [6.166, 9.104, 7.581], [8.04, 3.655, 7.046], [0.573, 2.396, 10.002], [0.199, 5.115, 9.627], [8.663, 8.215, 9.294], [9.86, 1.13, 8.03], [4.472, 1.241, 13.884], [5.15, 0.049, 9.639], [10.387, 3.094, 12.544], [2.357, 2.89, 5.523], [8.364, 9.741, 9.729], [7.328, 6.115, 10.951], [6.804, 4.389, 6.236], [0.221, 1.894, 11.525], [1.598, 4.3, 7.532], [3.322, 7.238, 12.169], [5.981, 8.136, 6.273], [7.963, 9.267, 12.227], [1.528, 5.65, 5.322], [8.203, 10.466, 11.163], [9.491, 1.085, 6.443], [6.062, 3.781, 9.299], [8.904, 10.156, 5.991], [3.611, 9.394, 7.769], [0.962, 7.053, 6.003], [6.982, 0.995, 11.218], [9.974, 7.628, 10.05], [7.445, 7.234, 9.763], [1.001, 10.382, 9.722], [6.4, 4.919, 10.415], [6.749, 8.369, 12.818], [4.14, 8.398, 11.284], [8.875, 8.168, 7.717], [4.966, 9.235, 8.66], [0.256, 5.11, 8.036], [0.806, 6.318, 11.9], [10.215, 6.177, 10.738], [3.306, 9.262, 6.169], [1.552, 10.068, 11.224], [3.074, 9.585, 11.11], [8.444, 2.309, 6.223], [2.586, 6.632, 24.616], [2.623, 5.619, 20.825], [2.582, 1.382, 24.619], [2.591, 0.562, 20.878], [6.083, 9.072, 24.674], [2.613, 8.207, 20.683], [4.33, 1.422, 22.664], [9.941, 3.901, 17.447], [9.584, 5.261, 23.144], [4.334, 2.675, 24.248], [0.835, 7.924, 24.246], [7.9, 1.133, 20.567], [7.832, 7.925, 24.246], [4.293, 8.155, 18.815], [0.878, 6.993, 20.394], [6.062, 8.018, 20.81], [7.833, 1.425, 22.664], [0.834, 2.674, 24.247], [0.689, 1.376, 20.487], [2.584, 9.072, 24.678], [8.554, 9.298, 16.249], [0.835, 4.146, 22.858], [0.83, 1.423, 22.662], [2.584, 3.823, 24.676], [9.582, 6.629, 24.616], [7.831, 6.674, 22.662], [9.432, 7.862, 20.162], [2.561, 9.55, 18.941], [6.082, 6.631, 24.616], [9.584, 3.82, 24.67], [0.713, 5.664, 18.809], [2.586, 0.011, 23.149], [5.377, 7.245, 17.268], [6.083, 1.382, 24.619], [6.083, 5.261, 23.145], [9.298, 2.44, 20.115], [9.694, 5.5, 21.041], [7.736, 6.725, 20.44], [4.495, 1.502, 20.543], [7.833, 9.397, 22.858], [6.084, 0.011, 23.149], [9.584, 9.069, 24.67], [6.084, 3.823, 24.673], [6.037, 9.382, 19.261], [4.331, 6.672, 22.659], [4.67, 5.714, 18.621], [4.427, 0.214, 19.043], [1.154, 3.176, 19.826], [5.963, 5.455, 20.974], [4.333, 4.145, 22.859], [4.333, 7.923, 24.246], [7.799, 10.406, 18.965], [0.802, 0.204, 18.882], [7.834, 2.675, 24.247], [0.277, 5.302, 16.46], [6.028, 4.138, 19.172], [4.334, 9.395, 22.86], [6.87, 6.414, 15.943], [9.807, 4.226, 19.395], [4.285, 6.907, 20.537], [9.585, 0.01, 23.147], [0.837, 9.397, 22.86], [2.584, 5.26, 23.146], [7.833, 4.147, 22.857], [2.727, 9.688, 16.864], [4.162, 3.225, 19.69], [6.068, 0.14, 21.042], [7.888, 5.042, 19.241], [6.444, 2.505, 20.272], [9.584, 1.378, 24.619], [0.833, 6.672, 22.662], [9.627, 0.126, 21.093], [5.882, 9.283, 17.136], [7.73, 3.696, 13.365], [2.621, 4.405, 18.792], [4.161, 7.747, 15.788], [8.853, 1.987, 15.038], [9.298, 3.375, 14.078], [4.609, 1.154, 12.243], [7.066, 7.589, 18.583], [9.668, 9.112, 18.392], [6.696, 10.493, 15.656], [1.705, 7.518, 13.094], [6.766, 6.816, 12.314], [9.183, 4.862, 15.119], [6.29, 3.547, 17.319], [4.237, 4.375, 15.065], [2.384, 8.848, 14.235], [1.107, 8.162, 18.692], [2.726, 3.485, 15.554], [3.146, 2.085, 14.303], [6.812, 8.628, 14.418], [6.356, 3.999, 15.309], [9.12, 7.393, 14.103], [2.271, 5.067, 16.656], [4.42, 10.292, 14.746], [8.326, 7.579, 15.604], [2.941, 2.628, 17.052]]}, "structure_after_r2SCAN": {"cell_angstrom": [10.5, 10.5, 30.0], "elements": "O O O O Si O O Si O O O Si O O Si O O Si O O O O O O O O O O Si O Si O Si O O Si O Si O O O O Si O Si O O Si O O Si Si Si O O Si O O O O O Si Si O Si Si O Si Si Si O O O O O O O O O O Hf Hf Hf Hf Hf O Hf O O Hf Hf O O O O O O O O Hf O O O Hf Hf O Hf O O Hf Hf O Hf O O Hf O O O O O O Hf O O Hf Hf Hf O O Hf Hf Hf O Hf O O O O O O O O O O O Dy O O W O O Dy Dy W O O O O O O W O O Dy O O O W O", "tags": "01000010101100001000110010110110011101110110101010101000111111100011011021212121222121112212122222112212122111122221211112211211211122221111122111111111111111111111111111", "positions_angstrom": [[1.927, 1.31, 7.718], [5.992, 2.001, 14.336], [3.949, 4.829, 5.947], [0.362, 1.265, 5.597], [1.901, 1.433, 6.085], [4.692, 8.739, 5.463], [1.12, 3.824, 14.75], [2.369, 4.428, 6.077], [1.358, 6.678, 14.4], [0.579, 6.617, 7.521], [5.38, 8.963, 12.147], [3.611, 9.279, 15.235], [9.398, 4.539, 7.298], [5.057, 4.369, 8.148], [8.849, 8.543, 6.143], [2.846, 0.21, 5.571], [9.541, 0.938, 11.529], [0.757, 1.27, 8.834], [10.086, 7.746, 5.421], [2.122, 8.178, 5.942], [9.79, 7.164, 16.566], [8.858, 5.646, 11.295], [7.41, 8.107, 5.51], [7.438, 3.297, 8.523], [5.292, 2.647, 10.033], [5.612, 6.641, 6.756], [4.718, 8.02, 9.75], [0.801, 8.95, 12.063], [5.364, 5.053, 6.717], [1.557, 1.004, 11.964], [5.51, 1.198, 10.701], [6.166, 9.104, 7.581], [8.04, 3.655, 7.046], [0.631, 2.425, 9.953], [0.213, 5.114, 9.622], [8.728, 8.262, 9.293], [9.86, 1.13, 8.03], [4.633, 1.355, 13.716], [5.182, 0.066, 9.576], [10.586, 3.185, 12.442], [2.357, 2.89, 5.523], [8.508, 9.82, 9.639], [7.375, 6.17, 10.936], [6.804, 4.389, 6.236], [0.318, 1.937, 11.482], [1.598, 4.3, 7.532], [3.384, 7.217, 12.095], [5.981, 8.136, 6.273], [7.998, 9.312, 12.052], [1.528, 5.65, 5.322], [8.293, 10.549, 11.061], [9.491, 1.085, 6.443], [6.083, 3.825, 9.291], [8.904, 10.156, 5.991], [3.611, 9.394, 7.769], [0.962, 7.053, 6.003], [7.073, 1.076, 11.05], [10.035, 7.642, 10.016], [7.489, 7.32, 9.782], [1.0, 10.378, 9.692], [6.443, 4.978, 10.384], [6.804, 8.448, 12.721], [4.177, 8.397, 11.244], [8.875, 8.168, 7.717], [4.966, 9.235, 8.66], [0.256, 5.11, 8.036], [0.875, 6.347, 11.863], [10.262, 6.199, 10.724], [3.306, 9.262, 6.169], [1.592, 10.088, 11.176], [3.095, 9.563, 11.031], [8.444, 2.309, 6.223], [2.851, 6.741, 24.193], [2.873, 5.742, 20.414], [2.847, 1.492, 24.196], [2.855, 0.658, 20.454], [6.349, 9.181, 24.251], [2.87, 8.324, 20.331], [4.596, 1.532, 22.241], [10.265, 3.944, 17.127], [9.849, 5.37, 22.721], [4.599, 2.785, 23.826], [1.1, 8.034, 23.823], [8.162, 1.241, 20.152], [8.098, 8.034, 23.823], [4.534, 8.292, 18.462], [1.119, 7.126, 20.01], [6.324, 8.13, 20.412], [8.098, 1.534, 22.241], [1.099, 2.784, 23.824], [0.948, 1.507, 20.089], [2.85, 9.182, 24.255], [8.818, 9.466, 15.942], [1.1, 4.255, 22.435], [1.095, 1.533, 22.239], [2.849, 3.933, 24.253], [9.848, 6.738, 24.193], [8.096, 6.784, 22.238], [9.67, 8.0, 19.772], [2.818, 9.692, 18.626], [6.347, 6.741, 24.193], [9.849, 3.93, 24.246], [0.937, 5.803, 18.41], [2.851, 0.12, 22.726], [5.577, 7.367, 16.901], [6.349, 1.492, 24.196], [6.349, 5.37, 22.722], [9.565, 2.552, 19.757], [9.954, 5.641, 20.635], [7.997, 6.844, 20.021], [4.77, 1.633, 20.132], [8.098, 9.507, 22.435], [6.349, 0.121, 22.726], [9.85, 9.178, 24.247], [6.35, 3.932, 24.25], [6.285, 9.505, 18.868], [4.597, 6.782, 22.236], [4.91, 5.842, 18.236], [4.694, 0.359, 18.635], [1.418, 3.324, 19.498], [6.23, 5.566, 20.557], [4.599, 4.255, 22.436], [4.598, 8.032, 23.823], [8.02, 10.563, 18.516], [1.068, 0.363, 18.474], [8.099, 2.785, 23.824], [0.496, 5.477, 16.235], [6.285, 4.264, 18.773], [4.599, 9.505, 22.437], [7.062, 6.53, 15.607], [10.061, 4.325, 19.043], [4.543, 7.025, 20.144], [9.85, 0.12, 22.724], [1.103, 9.506, 22.437], [2.849, 5.37, 22.723], [8.098, 4.257, 22.434], [2.938, 9.806, 16.569], [4.432, 3.373, 19.337], [6.334, 0.256, 20.628], [8.154, 5.154, 18.84], [6.714, 2.6, 19.8], [9.849, 1.488, 24.196], [1.098, 6.781, 22.239], [9.887, 0.216, 20.648], [6.09, 9.393, 16.771], [8.003, 3.681, 13.198], [2.875, 4.532, 18.447], [4.339, 7.848, 15.432], [9.085, 2.036, 14.958], [9.545, 3.438, 14.014], [4.691, 1.16, 12.096], [7.305, 7.709, 18.173], [9.942, 9.316, 18.054], [6.993, 10.734, 15.46], [1.768, 7.609, 12.992], [6.812, 6.864, 12.302], [9.328, 4.984, 14.949], [6.518, 3.691, 16.913], [4.41, 4.539, 14.687], [2.537, 9.002, 13.983], [1.359, 8.306, 18.35], [2.928, 3.66, 15.256], [3.298, 2.202, 14.069], [6.976, 8.796, 14.282], [6.545, 4.215, 14.926], [9.312, 7.532, 13.867], [2.506, 5.236, 16.335], [4.629, 10.421, 14.545], [8.519, 7.73, 15.367], [3.209, 2.812, 16.752]]}, "notes_on_the_results": {"known_limit": "Where our DFT code holds a lanthanide's 4f shell in the core, it uses pslibrary's PAW files with an added f projector. That projector was set by agreement with VASP, so a repeat in VASP isn't wholly independent. "}, "run_times": ["melt and quench of 2 cells with the learned potential PET-MAD, 64 runs (170 atoms): 2,054 to 5,430 s each on 4 vCPUs (AMD EPYC, Intel Xeon).", "r²SCAN relaxation in our DFT code, 128 runs (170 atoms): 115 to 960 s each on 16 vCPUs (AMD EPYC, Intel Xeon).", "HSE06 single point in our DFT code, 4 runs (170 atoms): 704 to 1,156 s each on 16 vCPUs (AMD EPYC, Intel Xeon)."]}